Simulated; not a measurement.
{"formula": "BaAs2O6", "space_group": "P6_3/mcm", "property": "elastic stiffness", "method": {"name": "r²SCAN, from the stresses under strains of about 1% with the atoms relaxed, at 0 K", "program": "dft", "known_error": "In our tests of r²SCAN on semiconductors and insulators without moments, the bulk modulus was typically 6% from the measured one (167 crystals), and the shear modulus 4%, mostly too high (57)."}, "notes": ["The constants are the independent ones, in Voigt's notation, with x along a and y in the plane of a and b.", "The first three moduli are a polycrystal's, as Hill's means of Reuss's and Voigt's bounds, and they give the sound speeds and the Debye temperature. The hydrostatic bulk modulus is a single crystal's, in the limit of zero pressure. The minimum conductivity is Cahill's estimate of what vibrations alone would carry in the same solid fully disordered, at high temperature, and isn't the crystal's.", "An elastically stable crystal can still have unstable vibrations.", "The remaining notes are on the crystal's structure and ground state.", "The gap in r²SCAN is typically 20 to 30% too narrow, by our tests."], "values": {"bulk_modulus_GPa": 119, "shear_modulus_GPa": 56.7, "young_modulus_GPa": 147, "poisson_ratio": 0.29, "elastically_stable": true, "elastic_constants_GPa": {"C11": 257, "C12": 111, "C13": 56.0, "C33": 162, "C44": 38.3}, "density_g_per_cm3": 5.23, "hydrostatic_bulk_modulus_GPa": 114, "bulk_modulus_bounds_GPa": [114, 125], "shear_modulus_bounds_GPa": [53.4, 60.1], "universal_anisotropy_index": 0.73, "bulk_over_shear_modulus": 2.1, "young_moduli_along_x_y_z_GPa": [202, 202, 145], "linear_compressibilities_along_x_y_z_per_TPa": [1.99, 1.99, 4.81], "longitudinal_sound_speed_km_per_s": 6.1, "transverse_sound_speed_km_per_s": 3.29, "mean_sound_speed_km_per_s": 3.68, "debye_temperature_K": 459, "minimum_lattice_thermal_conductivity_W_per_m_K": 1.2}, "structure": {"cell": {"a": 4.899, "c": 11.703}, "sites": [["Ba", "2a", 0, 0, 0.25], ["As", "4d", "1/3", "2/3", 0], ["O", "12k", 0.3872, 0, 0.0891]], "relaxed_in": "r²SCAN", "starting_structure": "a calculated one from the Open Quantum Materials Database"}, "ground_state": {"method": "r²SCAN", "program": "dft", "energy_above_hull_meV_per_atom": 0, "magnetic_order": "none"}, "run_times": {"this_property": ["r²SCAN relaxation in a fixed cell for the elastic constants, 5 runs (18 atoms, 108 k-points, 4 steps): 9 to 14 s each on 16 vCPUs (AMD EPYC), summing to 57 s."]}}